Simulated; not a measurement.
{"formula": "C17H13N3OS", "space_group": "P2_1/m", "property": "relaxed structure and formation energy", "method": {"name": "r²SCAN+rVV10", "program": "dft", "known_error": "On molecular and organic crystals with hydrogen in our tests, none with a Hubbard U, it put 14 formation energies 0.1 eV per atom below their measured enthalpies, and made volumes 5% too small, on average. Its competing phases and elements may have used any of our builds. Put on one zero, their energies agreed within 0.13 meV per atom in nine of ten, but about one magnetic run in fifty ended in another state."}, "notes": ["The hull is built from a list of measured and predicted phases of these elements, in the same method. Most of those were relaxed by a learned potential and then loosely by DFT, which in a few left the potential's cell as it was.", "The formation energy leaves out zero-point energy, which matters with so much hydrogen, and in our tests those of compounds rich in N–H bonds lay 0.06 to 0.19 eV per atom below their measured enthalpies.", "The cohesive energy is relative to free atoms, and not to free molecules.", "An organic compound can lie far above the hull and still keep, since its bonds change only over high barriers.", "The groups are judged by their atoms' distances, and leave out bonds to metals.", "A label such as C1 counts that element's sites, in the structure's order.", "The formation energy is relative to graphite, H₂ molecules, O₂ molecules, N₂ molecules and orthorhombic S₈.", "Our list of phases has no other structure of this formula, so none was compared.", "In a crystal of molecules, the gap in r²SCAN+rVV10 was typically 35 to 45% narrower than by G₀W₀ in our tests."], "values": {"formation_energy_eV_per_atom": -0.004, "energy_above_hull_meV_per_atom": 250, "cohesive_energy_eV_per_atom": 5.2, "band_gap_eV": 2.02, "gap_is_direct": false, "least_direct_gap_eV": 2.06, "density_g_per_cm3": 1.46, "volume_Å3_per_atom": 10.02, "magnetic_order": "none", "covalent_groups_of_non_metals_per_formula_unit": {"C17H13N3OS": 1}, "dimensions_of_bonding": 0, "is_polar": false, "nearest_neighbours_Å": {"H–N": 1.02, "C–H": 1.08, "C–N": 1.16, "C–O": 1.33, "C–C": 1.34, "C–S": 1.72}, "neighbours": {"C1": "2 C at 1.39 and 1.40 Å and 1 N at 1.41 Å", "C2, C4, C5 and C6": "1 H at 1.08 Å and 2 C at 1.39 Å (C–C–C 118 to 122°)", "C3": "2 C at 1.39 and 1.40 Å (122° apart) and 1 S at 1.74 Å", "C7": "1 N at 1.16 Å and 1 C at 1.40 Å (N–C–C 178°)", "C8 and C12": "3 C at 1.38 to 1.45 Å", "C9": "1 O at 1.49 Å and 3 C (2 at 1.51 and 1 at 1.52 Å)", "C10": "1 O at 1.33 Å and 2 C at 1.38 and 1.40 Å", "C11": "2 N at 1.28 and 1.43 Å and 1 C at 1.45 Å", "C13": "3 C (1 at 1.34, 1 at 1.44 and 1 at 1.52 Å)", "C14": "1 C at 1.38 Å, 1 N at 1.38 Å (C–C–N 122°) and 1 S at 1.72 Å", "C15": "2 H at 1.08 Å (117° apart) and 1 C at 1.34 Å", "C16": "3 H at 1.09 Å and 1 C at 1.51 Å", "H1, H2, H3, H4, H6, H7, H8, H9 and H10": "1 C at 1.08 to 1.09 Å", "H5": "1 N at 1.02 Å, facing 1 N at 2.84 Å (N–H···N 132°, beyond van der Waals contact)", "O": "2 C at 1.33 and 1.49 Å (109° apart)", "N1": "1 C at 1.16 Å", "N2": "1 H at 1.02 Å and 1 C at 1.28 Å", "N3": "3 C (1 at 1.38, 1 at 1.41 and 1 at 1.43 Å)", "S": "2 C at 1.72 and 1.74 Å (91° apart)"}, "lowest_mixture_of_other_formulas": [{"formula": "C", "share_of_atoms": 0.486}, {"formula": "(NH4)2S", "space_group": "Fm-3m", "share_of_atoms": 0.314, "formation_energy_eV_per_atom": -0.377, "structure_is_from": "OQMD"}, {"formula": "NH3·H2O", "space_group": "Pbca", "share_of_atoms": 0.2, "formation_energy_eV_per_atom": -0.675}], "energy_above_that_mixture_meV_per_atom": 250}, "structure": {"cell": {"a": 10.217, "b": 6.697, "c": 10.496, "beta": 102.38}, "sites": [["C", "2e", 0.0102, 0.25, 0.0379], ["C", "2e", 0.015, 0.25, 0.1716], ["C", "2e", 0.1302, 0.25, 0.993], ["C", "2e", 0.1396, 0.25, 0.2566], ["C", "2e", 0.2545, 0.25, 0.0783], ["C", "2e", 0.258, 0.25, 0.2111], ["C", "2e", 0.5258, 0.25, 0.8344], ["C", "2e", 0.6611, 0.25, 0.8266], ["C", "2e", 0.6964, 0.25, 0.4888], ["C", "2e", 0.7002, 0.25, 0.7084], ["C", "2e", 0.7608, 0.25, 0.9485], ["C", "2e", 0.835, 0.25, 0.6998], ["C", "2e", 0.8414, 0.25, 0.5644], ["C", "2e", 0.9309, 0.25, 0.814], ["C", "2e", 0.9471, 0.25, 0.508], ["C", "4f", 0.3412, 0.5622, 0.5909], ["H", "2e", 0.0494, 0.25, 0.5636], ["H", "2e", 0.1436, 0.25, 0.3606], ["H", "2e", 0.3447, 0.25, 0.0401], ["H", "2e", 0.3539, 0.25, 0.2798], ["H", "2e", 0.6378, 0.25, 0.0595], ["H", "2e", 0.9325, 0.25, 0.4029], ["H", "2e", 0.9221, 0.25, 0.2044], ["H", "4f", 0.2868, 0.5559, 0.6697], ["H", "4f", 0.3169, 0.0707, 0.5303], ["H", "4f", 0.4483, 0.5602, 0.6338], ["O", "2e", 0.6164, 0.25, 0.5925], ["N", "2e", 0.4148, 0.25, 0.8446], ["N", "2e", 0.7383, 0.25, 0.0642], ["N", "2e", 0.8968, 0.25, 0.9342], ["S", "2e", 0.1006, 0.25, 0.8235]], "relaxed_in": "r²SCAN+rVV10", "before_relaxation": {"source": "a measured one from the Crystallography Open Database", "space_group": "P2_1/m", "cell": {"a": 10.406, "b": 6.819, "c": 10.517, "beta": 102.1}, "sites": [["C", "2e", 0.012, 0.25, 0.0344], ["C", "2e", 0.0176, 0.25, 0.169], ["C", "2e", 0.1288, 0.25, 0.9892], ["C", "2e", 0.1396, 0.25, 0.2509], ["C", "2e", 0.2506, 0.25, 0.0723], ["C", "2e", 0.2553, 0.25, 0.2046], ["C", "2e", 0.534, 0.25, 0.8361], ["C", "2e", 0.6684, 0.25, 0.8272], ["C", "2e", 0.6992, 0.25, 0.4901], ["C", "2e", 0.7065, 0.25, 0.7102], ["C", "2e", 0.7668, 0.25, 0.9483], ["C", "2e", 0.8375, 0.25, 0.6997], ["C", "2e", 0.8422, 0.25, 0.5629], ["C", "2e", 0.9323, 0.25, 0.8113], ["C", "2e", 0.9429, 0.25, 0.5063], ["C", "4f", 0.339, 0.5659, 0.5882], ["H", "2e", 0.0318, 0.25, 0.553], ["H", "2e", 0.1439, 0.25, 0.3401], ["H", "2e", 0.3294, 0.25, 0.0417], ["H", "2e", 0.3359, 0.25, 0.2628], ["H", "2e", 0.6615, 0.25, 0.0689], ["H", "2e", 0.9293, 0.25, 0.4178], ["H", "2e", 0.941, 0.25, 0.2008], ["H", "4f", 0.2916, 0.5625, 0.6577], ["H", "4f", 0.3154, 0.0485, 0.5352], ["H", "4f", 0.4325, 0.5642, 0.6242], ["O", "2e", 0.6223, 0.25, 0.5942], ["N", "2e", 0.4268, 0.25, 0.846], ["N", "2e", 0.7458, 0.25, 0.0636], ["N", "2e", 0.8996, 0.25, 0.9324], ["S", "2e", 0.099, 0.25, 0.8197]]}}, "measured": ["Measured at 150 K: a = 10.406 Å, b = 6.819 Å, c = 10.517 Å and β = 102.10° (The Journal of organic chemistry, 2019; COD 4034019). The relaxed volume is 3.9% smaller. In the measured cell, the relaxed fractional coordinates put every atom but H within 0.13 Å of its measured place, and every H within 0.25 Å. A measured place of H is often rough, above all where it was found with X-rays, which hardly see H and put it too near the atom that it is bonded to."], "notes_on_the_results": {"notes": ["DFT reaches this structure both by itself and after a learned potential has taken the relaxation's first steps. No distortion of lower symmetry was looked for, except any that an order of spins or orbitals brings, so the crystal may be unstable against one.", "The strongest bonds, judged by their lengths, form separate C₁₇H₁₃ON₃S groups, and the shortest contact between those is H–H at 2.06 Å. Between atoms other than H it is N–S at 3.17 Å.", "No moments survive from a start with parallel spins.", "The band gap is indirect, from the zone-boundary point k = (0.5, 0, −0.5) to Γ. The least direct gap lies at the zone-boundary point k = (0, 0, 0.5). Here k is in the reciprocal axes of the conventional cell."]}, "run_times": {"relaxation_and_ground_state": ["The learned potential PET-MAD, first guess at the structure, which DFT may not use (70 atoms): 24 s on 4 vCPUs (Intel Xeon).", "r²SCAN+rVV10 single point, 2 runs (70 atoms, 18 k-points, spin-polarised): 15 to 17 s each on 16 vCPUs (AMD EPYC).", "r²SCAN+rVV10 relaxation, 4 runs (70 atoms): from 13 s (54 k-points, 2 steps) to 40 s (18 k-points, 12 steps) on 16 vCPUs, summing to 84 s.", "r²SCAN+rVV10 single point with band energies, 2 runs (70 atoms, 18 k-points): 15 s (bands at 51 k-points) and 15 s (bands at 27 k-points) on 16 vCPUs (AMD EPYC).", "Together these used 41 vCPU-minutes."]}}